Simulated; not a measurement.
{"formula": "Ba4ZnTiTa2O12", "space_group": "P4/mmm", "property": "relaxed structure and formation energy", "method": {"name": "r²SCAN", "program": "dft", "known_error": "On oxides and halides in our tests, it missed measured formation enthalpies by 0.07 eV per atom and volumes by 1% on average. Its competing phases and elements may have used any of our builds. Put on one zero, their energies agreed within 0.13 meV per atom in nine of ten, but about one magnetic run in fifty ended in another state."}, "notes": ["A learned potential took the relaxation's first steps, and DFT finished it. No distortion of lower symmetry was looked for, except any that an order of spins or orbitals brings, so the crystal may be unstable against one.", "The values with spin–orbit coupling rest on a further run, with no atom moved. All the others leave it out.", "The hull is built from a list of measured and predicted phases of these elements, in the same method. Most of those were relaxed by a learned potential and then loosely by DFT, which in a few left the potential's cell as it was.", "In our tests the cohesive energies of 22 transition metals missed by 0.4 eV per atom on average, and a compound carries its elements' errors in proportion.", "A label such as Ta1 counts that element's sites, in the structure's order.", "The relaxed crystal is itself among the listed phases, one from the Materials Project.", "The gap in r²SCAN is typically 20 to 30% too narrow, by our tests."], "caution": "Some of these results are doubtful; see the notes after them.", "structure": {"cell": {"a": 5.744, "c": 8.15}, "sites": [["Ba", "4i", 0, 0.5, 0.2412], ["Zn", "1a", 0, 0, 0], ["Ti", "1d", 0.5, 0.5, 0.5], ["Ta", "1b", 0, 0, 0.5], ["Ta", "1c", 0.5, 0.5, 0], ["O", "2g", 0, 0, 0.2627], ["O", "2h", 0.5, 0.5, 0.2555], ["O", "4j", 0.2591, 0.2591, 0], ["O", "4k", 0.2522, 0.2522, 0.5]], "relaxed_in": "r²SCAN", "before_relaxation": {"source": "a calculated one from the Materials Project", "space_group": "P4/mmm", "cell": {"a": 5.812, "c": 8.229}, "sites": [["Ba", "4i", 0, 0.5, 0.243], ["Zn", "1a", 0, 0, 0], ["Ti", "1d", 0.5, 0.5, 0.5], ["Ta", "1b", 0, 0, 0.5], ["Ta", "1c", 0.5, 0.5, 0], ["O", "2g", 0, 0, 0.2628], ["O", "2h", 0.5, 0.5, 0.2563], ["O", "4j", 0.2596, 0.2596, 0], ["O", "4k", 0.252, 0.252, 0.5]]}}, "values": {"formation_energy_eV_per_atom": -3.166, "energy_above_hull_meV_per_atom": 18, "cohesive_energy_eV_per_atom": 6.38, "band_gap_eV": 1.66, "density_g_per_cm3": 7.51, "volume_Å3_per_atom": 13.44, "magnetic_order": "none", "formation_energy_with_spin_orbit_eV_per_atom": -3.164, "band_gap_with_spin_orbit_eV": 1.65, "dimensions_of_bonding": 3, "is_polar": false, "nearest_neighbours_Å": {"Ta–O": 1.93, "Ti–O": 1.99, "Zn–O": 2.1, "Ba–O": 2.83}, "neighbours": {"Ba": "12 O at 2.83 to 2.93 Å [BaO₁₂ cuboctahedron]", "Zn": "6 O (4 at 2.10 and 2 at 2.14 Å) [ZnO₆ octahedron]", "Ti": "6 O (2 at 1.99 and 4 at 2.01 Å) [TiO₆ octahedron]", "Ta1 and Ta2": "6 O at 1.93 to 2.08 Å [TaO₆ octahedron]", "O1 and O3": "1 Ta at 1.93 to 1.96 Å, 1 Zn at 2.10 to 2.14 Å (Ta–O–Zn 180°) and 4 Ba at 2.83 to 2.88 Å", "O2 and O4": "1 Ti at 1.99 to 2.01 Å, 1 Ta at 2.05 to 2.08 Å (Ti–O–Ta 180°) and 4 Ba at 2.87 to 2.93 Å"}, "shortest_distances_of_other_pairs_Å": {"Ba–Zn": 3.48, "Ba–Ta": 3.48, "Ba–Ti": 3.56, "Ba–Ba": 3.93}, "lowest_mixture_of_other_formulas": [{"formula": "Ba3ZnTa2O9", "space_group": "P-3m1", "share_of_atoms": 0.75, "formation_energy_eV_per_atom": -3.108, "structure_is_from": "the Materials Project"}, {"formula": "BaTiO3", "space_group": "R3m", "share_of_atoms": 0.25, "formation_energy_eV_per_atom": -3.408, "structure_is_from": "the Materials Project"}], "energy_above_that_mixture_meV_per_atom": 18}, "notes_on_the_results": {"notes": ["Through its 12 O, Ba shares faces with 6 Ba, 2 Zn, 2 Ti and 4 Ta, and corners with 12 Ba. Through its 6 O, Zn shares faces with 8 Ba, and corners with 6 Ta. Through its 6 O, Ti shares faces with 8 Ba, and corners with 6 Ta. Through its 6 O, Ta1 shares faces with 8 Ba, and corners with 2 Zn and 4 Ti. Through its 6 O, Ta2 shares faces with 8 Ba, and corners with 4 Zn and 2 Ti.", "The formation energy is relative to bcc Ba, hcp Zn, ω-Ti (lower in r²SCAN than its usual form), bcc Ta and O₂ molecules.", "Another structure of this formula, one from the Materials Project in space group I4_1/amd, lies 10 meV per atom below the crystal. That structure has a formation energy of −3.176 eV per atom and 13.5 Å³ per atom, and is listed with 40 atoms in its primitive cell. On its own mesh of k-points, that structure's gap is 2.6 eV in r²SCAN.", "No moments survive from a start with parallel spins.", "Whether the band gap is direct is left open, since the calculated cell is nearly 2 copies of a smaller one, whose bands it folds together."]}, "run_times": {"relaxation_and_ground_state": ["The learned potential PET-MAD, first guess at the structure, which DFT may not use (20 atoms): 14 s on 4 vCPUs (AMD EPYC).", "r²SCAN single point, 2 runs (20 atoms): 14 s (36 k-points, spin-polarised) and 22 s (150 k-points) on 4 vCPUs (Intel Xeon).", "r²SCAN relaxation (20 atoms, 36 k-points, 5 steps): 18 s on 4 vCPUs (Intel Xeon 6975P-C).", "r²SCAN single point with band energies (20 atoms, 36 k-points, bands at 65 k-points): 9 s on 16 vCPUs (AMD EPYC).", "r²SCAN single point with band energies (20 atoms, 36 k-points, bands at 24 k-points): 13 s on 4 vCPUs (AMD EPYC).", "r²SCAN single point (20 atoms, 36 k-points): 11 s on 4 vCPUs (AMD EPYC).", "r²SCAN+SOC single point with band energies (20 atoms, 36 k-points, bands at 12 k-points): 12 s on 16 vCPUs (AMD EPYC).", "Together these used 12 vCPU-minutes."]}}